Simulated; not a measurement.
{"formula": "VMn2Co3", "space_group": "Cmmm", "property": "relaxed structure and formation energy", "method": {"name": "r²SCAN", "program": "dft", "known_error": "On magnetic metals in our tests, it missed measured formation enthalpies by 0.08 eV per atom and volumes by 2% on average. Its competing phases and elements may have used any of our builds. Put on one zero, their energies agreed within 0.13 meV per atom in nine of ten, but about one magnetic run in fifty ended in another state."}, "notes": ["A learned potential took the relaxation's first steps, and DFT finished it. No distortion of lower symmetry was looked for, except any that an order of spins or orbitals brings, so the crystal may be unstable against one.", "The hull is built from a list of measured and predicted phases of these elements, in the same method. Most of those were relaxed by a learned potential and then loosely by DFT, which in a few left the potential's cell as it was.", "In our tests the cohesive energies of 22 transition metals missed by 0.4 eV per atom on average, and a compound carries its elements' errors in proportion.", "The states at the Fermi level are averaged over about 0.1 eV.", "A label such as Mn1 counts that element's sites, in the structure's order.", "The formation energy is relative to bcc V, antiferromagnetic δ-Mn (lower in r²SCAN than its usual form) and ferromagnetic fcc Co (lower in r²SCAN than its usual form).", "Our list of phases has no other structure of this formula, so none was compared.", "r²SCAN puts the magnetic metals Cr, Fe and Co too low in energy beside many of their compounds, so one that has been made can seem unstable, most of all where that element is among its competing phases. In our tests, the formation energies of CoSb, Co₂P, Zr₂Co, HfCo₂, FeGe, FeSi and Cr₃Si lay about 0.1 to 0.2 eV per atom above measured ones, but those of Pt's alloys with Cr or Fe (CrPt₃, FePt, FePt₃ and Fe₃Pt) lay about as far below.", "r²SCAN can give a metal moments that are too large, or that the real one lacks, and can choose the wrong order.", "r²SCAN's large moments on Mn made several metals' volumes over 5% too large in our tests."], "structure": {"cell": {"a": 4.068, "b": 12.189, "c": 5.756}, "sites": [["V", "4i", 0, 0.337, 0], ["Mn", "2a", 0, 0, 0], ["Mn", "2d", 0, 0, 0.5], ["Mn", "4j", 0, 0.333, 0.5], ["Co", "4l", 0, 0.5, 0.2455], ["Co", "8n", 0, 0.1694, 0.241]], "relaxed_in": "r²SCAN", "before_relaxation": {"source": "a calculated one from the Alexandria database", "space_group": "Cmmm", "cell": {"a": 4.071, "b": 12.194, "c": 5.756}, "sites": [["V", "4i", 0, 0.3368, 0], ["Mn", "2a", 0, 0, 0], ["Mn", "2d", 0, 0, 0.5], ["Mn", "4j", 0, 0.3328, 0.5], ["Co", "4l", 0, 0.5, 0.2482], ["Co", "8n", 0, 0.1686, 0.2439]]}}, "values": {"formation_energy_eV_per_atom": -0.217, "energy_above_hull_meV_per_atom": 0, "cohesive_energy_eV_per_atom": 4.44, "band_gap_eV": 0.0, "states_at_fermi_level_per_eV_per_atom": 0.38, "unenhanced_sommerfeld_coefficient_mJ_per_K2_per_mol_of_atoms": 0.9, "density_g_per_cm3": 7.86, "volume_Å3_per_atom": 11.89, "magnetic_order": "ferrimagnetic", "kind_of_order_is_decided_in_this_method": true, "net_moment_μB_per_formula_unit": 9.93, "dimensions_of_bonding": 3, "is_polar": false, "nearest_neighbours_Å": {"V–Co": 2.44, "Mn–Co": 2.48}, "neighbours": {"V": "8 Co (2 at 2.44, 4 at 2.46 and 2 at 2.47 Å), 4 Mn (2 at 2.84 and 2 at 2.88 Å) and 2 V at 2.94 Å", "Mn1": "8 Co (4 at 2.48 and 4 at 2.49 Å), 4 V at 2.84 Å and 2 Mn at 2.88 Å", "Mn2": "8 Co (4 at 2.51 and 4 at 2.55 Å) and 6 Mn at 2.88 Å", "Mn3": "8 Co (2 at 2.49, 2 at 2.51 and 4 at 2.52 Å), 4 Mn (2 at 2.87 and 2 at 2.88 Å) and 2 V at 2.88 Å", "Co1": "2 V at 2.44 Å, 6 Mn (2 at 2.48 and 4 at 2.51 Å) and 6 Co (1 at 2.83, 4 at 2.90 and 1 at 2.93 Å)", "Co2": "3 V (2 at 2.46 and 1 at 2.47 Å), 5 Mn (2 at 2.49, 2 at 2.52 and 1 at 2.55 Å) and 6 Co at 2.77 to 2.98 Å"}, "lowest_mixture_of_other_formulas": [{"formula": "VMnCo2", "space_group": "Fm-3m", "share_of_atoms": 0.667, "formation_energy_eV_per_atom": -0.212, "structure_is_from": "our own calculations"}, {"formula": "MnCo2", "space_group": "Cmmm", "share_of_atoms": 0.167, "formation_energy_eV_per_atom": -0.151, "structure_is_from": "our own calculations"}, {"formula": "Mn2Co", "space_group": "I4/mmm", "share_of_atoms": 0.167, "formation_energy_eV_per_atom": -0.227, "structure_is_from": "our own calculations"}], "energy_above_that_mixture_meV_per_atom": -13}, "run_times": {"relaxation_and_ground_state": ["The learned potential PET-OMat, first guess at the structure, which DFT may not use (12 atoms): 11 s on 4 vCPUs (Intel Xeon).", "r²SCAN single point (12 atoms, 72 k-points, spin-polarised): 32 s on 4 vCPUs (AMD EPYC).", "r²SCAN single point (12 atoms, 320 k-points, spin-polarised, light settings): 28 s on 16 vCPUs (AMD EPYC).", "r²SCAN relaxation, 5 runs (spin-polarised): from 18 s (12 atoms, 270 k-points, 5 steps) to 54 s (24 atoms, 140 k-points, 7 steps) on 16 vCPUs (AMD EPYC), summing to 2.8 min.", "r²SCAN single point, 38 runs (spin-polarised): from 10 s (12 atoms, 320 k-points, light settings) to 59 s (48 atoms, 96 k-points, light settings) on 16 vCPUs (AMD EPYC), summing to 14 min.", "r²SCAN single point with band energies (12 atoms, 576 k-points, bands at 261 k-points, spin-polarised): 38 s on 16 vCPUs (AMD EPYC).", "Together these used 4.7 vCPU-hours."]}}